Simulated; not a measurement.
{"series": "Scattering at CuAl2(001), ending in Al, with one point defect in a cell", "what_changes": "the defect", "about": "These values are gathered from the members' own records, and the series may have further members that aren't given here. A pair of members is compared in the methods that have both. The methods disagree on it if two put it in opposite orders, each by more than any stated margin, and it's otherwise too close to tell if one is within that margin. Signs are counted likewise. A percentage is null where the mean size is within the margin. Agreement between methods doesn't show that they're right.", "quantities": [{"quantity": "drift_lost", "methods_and_checks": ["Plane-wave PAW DFT in the DFT code gave the probabilities with which the face reflects each Bloch state at the Fermi level of a half-infinite crystal into each other one. Boltzmann's equation then gave what that costs a current along the face, with the crystal's own band velocities and one mean free path for all states. Nothing is fitted. Structures were relaxed in r²SCAN (with rVV10 under a sheet), in cells about 1 nm wide, but for steps and ordered layers. A learned potential first relaxed any defects and roughness, and annealed or melted any cover that was laid at random, which may have ordered. All methods share those structures. Faces and their endings were chosen by their geometry, and not by their energies. drift_lost is 0 for a face that keeps every electron's velocity along it, and 1 for a diffuse one, and it passes 1 where electrons are turned back. One minus it is the specularity that gives a thick film the same resistivity under Fuchs' boundary condition on this crystal's own Fermi surface. That isn't the one that the free-electron formula would fit, nor the share that keeps its wavevector. The added resistivity times the thickness is for one such face on a film that is much thicker than the mean free path, and doesn't depend on that path. Both are means over the current's directions in the face, unless one is named. A point defect's cross-section is the rise in drift_lost over the flat bare face's, times the area for each defect. The atoms are frozen. Left out are roughness on scales beyond the cell, any conduction by surface states or by a covering layer itself, collisions while an electron lingers at the face, and a thin film's own quantised bands. This method missed its lab check. The main method differed from 14 measured rises in resistivity of thin single-crystal films, of 6 elemental metals, by a factor of 1.8 on average (all too low), with a guessed roughness or cover and the other face diffuse. In the one magnet it was over fourfold too low. It differed from 12 measured effects of covering or roughening a face by a factor of 2.0 on average, and on differences between one metal's covers did hardly better than predicting none. Nearly all of those measurements are from one laboratory. No compound has a firm check. Earlier calculations of scattering at faces missed too. For adsorbates in eight small cells, a cutoff of 570 eV, a thicker slab and a denser self-consistent mesh each moved drift_lost by at most 1.5%, four times the summed k-points by at most 3% (but one bare face's by 7%), and a deeper and finer relaxation by at most 6%. Cells 1.5 times as wide moved it by at most 3% for four rough faces and by +13% for an oxidised one, and raised four lone adsorbates' cross-sections by 0 to 23%. A smearing of 0.2 eV can itself change a face's reflections. Quantum wave packets, in tight-binding models fitted to DFT, were run on wide unrelaxed films 4 to 10 nm thick, with a lifetime of 15 fs. Their rise over the bulk's resistivity was the following multiple of this model's for the same finite film: 1.07 to 1.4 for rough Cu(111) and Cu(100), 1.4 to 1.6 for rough Rh(111), 1.6 to 2.4 for rough Mo(100), 0.8 to 0.9 for flat Cu(111), 1.2 to 1.3 for flat Rh(111), and 1.6 to 1.9 for flat Mo(100). On flat Cu(100) they gave a rise of 2 to 4%, where this model gives under 0.5%."], "members": [{"member": "flat and bare", "r²SCAN": 0.179, "PBEsol": 0.172, "LAK": 0.18}, {"member": "one adsorbed C in the cell", "note": "It has one in each 144 Å².", "r²SCAN": 0.5, "PBEsol": 0.501, "LAK": 0.495}, {"member": "one adsorbed Cl in the cell", "note": "It has one in each 144 Å².", "r²SCAN": 0.266, "PBEsol": 0.266, "LAK": 0.263}, {"member": "one adsorbed F in the cell", "note": "It has one in each 144 Å².", "r²SCAN": 0.282, "PBEsol": 0.283, "LAK": 0.277}, {"member": "one adsorbed H in the cell", "note": "It has one in each 144 Å².", "r²SCAN": 0.224, "PBEsol": 0.218, "LAK": 0.221}, {"member": "one adsorbed N in the cell", "note": "It has one in each 144 Å².", "r²SCAN": 0.347, "PBEsol": 0.341, "LAK": 0.34}, {"member": "one adsorbed O in the cell", "note": "It has one in each 144 Å².", "r²SCAN": 0.324, "PBEsol": 0.326, "LAK": 0.319}], "agreement": {"margin": 0.02, "all methods": {"on_each_member's_sign": {"agree": 7, "disagree": 0}, "on_each_pair's_order": {"agree": 19, "disagree": 0, "too_close_to_tell": 2}}, "PBEsol against r²SCAN": {"on_each_member's_sign": {"agree": 7, "disagree": 0}, "on_each_pair's_order": {"agree": 19, "disagree": 0, "too_close_to_tell": 2}, "mean_difference": -0.00214, "mean_absolute_difference_as_percent_of_the_mean_size": 1.1, "mean_absolute_difference_in_changes_between_members_as_percent_of_their_mean_size": 3.8}, "LAK against r²SCAN": {"on_each_member's_sign": {"agree": 7, "disagree": 0}, "on_each_pair's_order": {"agree": 20, "disagree": 0, "too_close_to_tell": 1}, "mean_difference": -0.00386, "mean_absolute_difference_as_percent_of_the_mean_size": 1.4, "mean_absolute_difference_in_changes_between_members_as_percent_of_their_mean_size": 2.4}}}]}